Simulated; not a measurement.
{"material": "Ni₂Ge on BeTe(110)", "family": "semiconductors under one contact", "design": {"semiconductor": "BeTe", "face": "(110)", "contact": "Ni2Ge"}, "name": "Ni₂Ge on BeTe(110)", "semiconductor": "BeTe", "semiconductor_face": "(110)", "contact": "Ni2Ge", "contact_structure": "Co₂Si type", "contact_space_group": "Pnma", "spin": "none, so any magnetic order is left out", "terminating_element": null, "segregated_element": null, "method": "Periodic cells of alternating semiconductor and contact, each with two interfaces and its own orientation of the contact, which takes the strain. The learned potential PET-MAD chose each cell's endings and arrangement. Our DFT code then relaxed all but the semiconductor's middle in r²SCAN (PAW, 480 eV). A barrier joins r²SCAN's Fermi level to the bulk's HSE06 band edges through the electrostatic potential in that middle, with spin–orbit coupling in the valence edge. It and the interface energy are means of the cell's two interfaces. The interface energy is against the bulk semiconductor and the strained contact, whose strain energy is the learned potential's, at the chemical potentials given, which are in the middle of any range that is left free, and against the pure element for any added atoms. That with no reservoir has each cell at the potentials that favour it least, of those that the two crystals allow. A relaxation has settled once its forces are under 0.12 eV/Å and the next step promises under 0.03 eV, or once they are under 0.35 eV/Å and two steps have gained under 0.03 eV.", "check_against_measurements": {"summary": "The calculated electron barriers were compared with 84 published values, for cleanly laid metals and a few silicides on 16 semiconductors, and their difference between two semiconductors under one contact was 0.42 eV off (root mean square), or 0.38 eV without two partly finished cases. Diamond, SiC, GaN and ZnO were then set aside, as their barriers had been 0.6 to 1.2 eV off in separate checks of changing the contact, and on the other eleven it was 0.30 eV off, against 0.58 eV for predicting none, with barriers that were 0.16 eV too low on average, and nearly 0.4 eV on ZnS, ZnTe and CdTe. The difference between two contacts on one III–V crystal was worse than predicting none, and so was that between two nitrides or other such compounds on Si or Ge. On Ge, counting a later comparison, six of the seven contacts that were calculated under 0.35 eV measure 0.49 to 0.60. The ordered alloys, InAs, GaSb, AlSb, AlP, BP, BAs, BeTe, CdSe, the polar faces of CdS, compound contacts on any of these but Si and Ge, hole barriers, interface energies and the effect of changing the face are unchecked.", "properties": {"electron barrier": {"bar": "missed, with an error in a change of 0.42 eV, against a bar of 0.40 and 1.50 for predicting no change, once two partly finished cases are counted", "least_change_taken_as_resolved": "0.45 eV"}}, "failed": {"a barrier's change between two contacts on one III–V crystal": "an error in a change of 0.22 eV, against a bar of 0.40 and 0.17 for predicting no change", "a barrier's change between two nitrides or other such compounds on Si or Ge": "an error in a change of 0.36 eV, against a bar of 0.40 and 0.26 for predicting no change"}}, "notes": ["with one cell, the barrier is that of the arrangement found, and another search could give a different one", "every interface is clean and at 0 K; the search lets the outer 3 to 4 Å of each crystal mix, which for a reactive metal can take up most or all of the contact, as that may be only 11 Å thick", "the search is short and can miss the lowest arrangement, and the barriers have no image lowering or band bending", "the k-mesh is shifted to leave out the zone's centre, so states at a band's very edge aren't sampled; a negative barrier means that the Fermi level lies in the band, and its size is rough", "VASP supplied the band edges' small steps from the k-mesh to the true extrema, and the spin–orbit shift"], "caution": "Some of these results are doubtful; see the notes after them.", "electron_barrier_eV": 1.84, "hole_barrier_eV": 0.57, "hse06_band_gap_eV": 2.41, "interface_energy_J_per_m2": 1.11, "interface_energy_with_no_reservoir_J_per_m2": 1.27, "values_are": "means over the cells", "cells_without_a_result": 0, "barrier_standard_error_eV": 0.14, "barrier_standard_error_is": "from the 0.14 eV by which such a contact's cells usually scatter", "chemical_potentials_against_the_elements_eV": {"Be": -0.47, "Te": -0.47, "Ni": -0.19, "Ge": -0.39}, "cells": [{"contact_face": "(010)", "contact_strains_percent": [-3.5, -3.9], "area_angstrom2": 68.0, "formula": "Be36Ge32Ni64Te39", "electron_barrier_eV": 1.84, "hole_barrier_eV": 0.57, "interface_energy_J_per_m2": 1.11, "k_mesh": [4, 4, 1], "largest_force_eV_per_angstrom": 0.037, "relaxation_settled": true, "thickest_mixed_layer_angstrom": 0.0, "contact_atoms": 96, "contact_atoms_over_3.6_angstrom_from_the_semiconductors": 74, "structure_from_the_learned_potential": {"lattice_angstrom": [[4.002, 5.66, 0.0], [-8.005, 5.66, 0.0], [-5.218, -0.371, 42.039]], "species": ["Ni", "Ni", "Ni", "Ni", "Ni", "Ni", "Ni", "Ge", "Ge", "Ge", "Ni", "Ge", "Ge", "Ni", "Ni", "Ni", "Ni", "Ge", "Ni", "Ni", "Ge", "Ni", "Ge", "Ni", "Ni", "Be", "Te", "Te", "Te", "Te", "Te", "Te", "Be", "Be", "Be", "Be", "Be", "Be", "Te", "Te", "Te", "Te", "Te", "Te", "Be", "Be", "Be", "Te", "Te", "Te", "Be", "Be", "Be", "Te", "Te", "Te", "Be", "Be", "Be", "Te", "Te", "Te", "Be", "Be", "Be", "Te", "Te", "Te", "Be", "Be", "Be", "Te", "Te", "Te", "Be", "Be", "Be", "Te", "Te", "Te", "Be", "Be", "Be", "Te", "Te", "Te", "Be", "Be", "Be", "Be", "Be", "Be", "Te", "Te", "Te", "Te", "Te", "Be", "Te", "Be", "Ni", "Ni", "Ni", "Ni", "Ge", "Ge", "Ge", "Ge", "Ni", "Ni", "Ni", "Ge", "Ni", "Ni", "Ni", "Ge", "Ge", "Ge", "Ni", "Ni", "Ni", "Ni", "Ni", "Ni", "Ni", "Ni", "Ni", "Ge", "Ge", "Ni", "Ni", "Ni", "Ni", "Ge", "Ge", "Ge", "Ge", "Ni", "Ni", "Ni", "Ni", "Ni", "Ni", "Ni", "Ni", "Ge", "Ge", "Ni", "Ni", "Ni", "Ni", "Ge", "Ge", "Ni", "Ni", "Ni", "Ni", "Ge", "Ge", "Ge", "Ge", "Ni", "Ni", "Ni", "Ni", "Ni", "Ni", "Ni", "Ni", "Ge", "Ge"], "cartesian_positions_angstrom": [[-2.276, 2.955, -16.383], [2.569, 5.378, -16.229], [-1.452, 8.218, -16.195], [-6.156, 5.928, -16.103], [0.058, 4.361, -16.083], [-3.918, 7.239, -16.052], [-2.054, 5.664, -16.062], [-0.174, 1.712, -15.955], [-4.224, 4.515, -15.961], [-3.484, 9.641, -15.864], [-5.993, 8.525, -15.831], [0.4, 6.725, -15.873], [-1.773, 3.958, -14.368], [2.123, 7.084, -14.254], [-3.864, 11.365, -14.145], [0.159, 8.457, -14.132], [-5.824, 4.298, -14.008], [1.917, 4.67, -14.047], [0.285, 2.83, -13.934], [-3.568, 5.702, -13.982], [-1.949, 7.368, -13.986], [-4.021, 8.408, -13.886], [-5.782, 6.88, -13.882], [-0.27, 5.649, -13.83], [-5.927, 8.739, -12.261], [-2.157, 2.611, -12.21], [-3.753, 10.014, -12.005], [-4.064, 4.287, -11.978], [-0.174, 4.191, -11.726], [-2.002, 7.149, -10.074], [-5.957, 7.193, -10.111], [1.972, 7.016, -10.076], [-7.927, 5.782, -9.922], [-3.974, 5.792, -9.889], [-0.086, 5.749, -9.794], [-2.001, 8.452, -8.038], [-2.021, 2.811, -8.039], [-5.982, 8.491, -8.029], [-3.982, 9.923, -8.012], [-4.01, 4.24, -8.008], [-0.006, 4.205, -7.95], [-2.001, 7.075, -6.004], [-6.004, 7.075, -6.004], [-2.001, 1.415, -6.004], [-4.002, 5.66, -6.004], [-8.005, 5.66, -6.004], [0.0, 5.66, -6.004], [-4.002, 4.245, -4.002], [-4.002, 9.905, -4.002], [0.0, 4.245, -4.002], [-2.001, 8.49, -4.002], [-6.004, 8.49, -4.002], [-2.001, 2.83, -4.002], [-2.001, 7.075, -2.001], [-6.004, 7.075, -2.001], [-2.001, 1.415, -2.001], [-4.002, 5.66, -2.001], [-8.005, 5.66, -2.001], [0.0, 5.66, -2.001], [-4.002, 4.245, 0.0], [-4.002, 9.905, 0.0], [0.0, 4.245, 0.0], [-2.001, 8.49, 0.0], [-6.004, 8.49, 0.0], [-2.001, 2.83, 0.0], [-2.001, 7.075, 2.001], [-6.004, 7.075, 2.001], [-2.001, 1.415, 2.001], [-4.002, 5.66, 2.001], [-8.005, 5.66, 2.001], [0.0, 5.66, 2.001], [-4.002, 4.245, 4.002], [-4.002, 9.905, 4.002], [0.0, 4.245, 4.002], [-2.001, 8.49, 4.002], [-6.004, 8.49, 4.002], [-2.001, 2.83, 4.002], [-2.001, 7.075, 6.004], [-6.004, 7.075, 6.004], [-2.001, 1.415, 6.004], [-4.002, 5.66, 6.004], [-8.005, 5.66, 6.004], [0.0, 5.66, 6.004], [-0.004, 4.204, 7.938], [-4.021, 4.231, 7.991], [-3.991, 9.938, 8.039], [-5.979, 8.502, 8.007], [-2.027, 2.834, 8.033], [-2.019, 8.446, 8.044], [-0.04, 5.771, 9.752], [-3.946, 5.735, 9.892], [-3.968, 11.371, 10.055], [-5.962, 7.119, 10.052], [1.978, 7.073, 10.086], [-2.002, 7.127, 10.076], [-0.043, 4.271, 11.731], [-4.138, 4.211, 11.93], [-5.929, 8.542, 12.06], [-3.917, 9.999, 12.081], [1.069, 7.678, 12.358], [-0.109, 5.93, 13.721], [0.712, 2.948, 13.831], [-3.505, 5.636, 13.851], [-1.988, 9.825, 13.796], [-5.581, 6.915, 14.019], [-2.031, 7.43, 13.993], [1.989, 4.879, 14.185], [-1.58, 4.026, 14.199], [-7.828, 5.849, 14.17], [-3.871, 2.933, 14.235], [-1.824, 1.648, 14.278], [-3.546, 9.681, 15.673], [-3.844, 7.063, 15.855], [-1.714, 5.82, 15.884], [-5.679, 8.7, 15.892], [-0.041, 1.893, 15.872], [0.443, 6.905, 15.921], [-4.187, 4.655, 15.93], [0.212, 4.288, 16.011], [-6.233, 5.984, 16.164], [-1.595, 8.444, 16.154], [2.56, 5.708, 16.304], [-2.261, 3.226, 16.324], [-1.552, 1.644, 18.205], [-5.557, 4.428, 18.09], [0.874, 2.37, 17.954], [-3.09, 5.131, 17.94], [2.194, 4.28, 18.066], [-1.874, 7.117, 18.036], [0.418, 5.837, 17.998], [-3.682, 8.699, 17.801], [-3.736, 11.252, 18.157], [0.187, 8.346, 18.149], [-1.022, 4.0, 18.12], [-5.073, 6.813, 18.014], [-0.0, 1.591, 20.01], [-4.033, 4.409, 19.967], [0.503, 3.956, 20.021], [-3.518, 6.77, 19.898], [-1.284, 5.681, 19.95], [-5.296, 8.487, 19.923], [-1.978, 3.254, 20.165], [-5.97, 6.033, 20.072], [2.553, 5.43, 20.097], [-1.448, 8.233, 20.104], [0.763, 6.962, 20.035], [-3.248, 9.739, 19.914], [-1.356, 1.489, 22.088], [-5.365, 4.297, 22.042], [1.11, 2.207, 21.932], [-2.888, 4.996, 21.894], [2.371, 4.147, 22.001], [-1.635, 6.945, 22.015], [0.588, 5.683, 21.968], [-3.429, 8.49, 21.852], [-3.578, 11.081, 21.994], [0.426, 8.234, 22.113], [-0.835, 3.841, 22.102], [-4.86, 6.653, 22.0], [0.202, 1.444, 23.958], [-3.822, 4.249, 23.946], [0.684, 3.84, 23.99], [-3.332, 6.605, 23.834], [-1.085, 5.559, 23.919], [-5.139, 8.35, 23.806], [-1.751, 3.102, 24.157], [-5.745, 5.911, 24.071], [2.774, 5.251, 24.037], [-1.294, 8.079, 24.023], [0.978, 6.821, 24.025], [-3.056, 9.651, 23.88]]}, "structure_relaxed_in_r2scan": {"lattice_angstrom": [[4.002, 5.66, 0.0], [-8.005, 5.66, 0.0], [-5.224, -0.349, 42.032]], "species": ["Ni", "Ni", "Ni", "Ni", "Ni", "Ni", "Ni", "Ge", "Ge", "Ge", "Ni", "Ge", "Ge", "Ni", "Ni", "Ni", "Ni", "Ge", "Ni", "Ni", "Ge", "Ni", "Ge", "Ni", "Ni", "Be", "Te", "Te", "Te", "Te", "Te", "Te", "Be", "Be", "Be", "Be", "Be", "Be", "Te", "Te", "Te", "Te", "Te", "Te", "Be", "Be", "Be", "Te", "Te", "Te", "Be", "Be", "Be", "Te", "Te", "Te", "Be", "Be", "Be", "Te", "Te", "Te", "Be", "Be", "Be", "Te", "Te", "Te", "Be", "Be", "Be", "Te", "Te", "Te", "Be", "Be", "Be", "Te", "Te", "Te", "Be", "Be", "Be", "Te", "Te", "Te", "Be", "Be", "Be", "Be", "Be", "Be", "Te", "Te", "Te", "Te", "Te", "Be", "Te", "Be", "Ni", "Ni", "Ni", "Ni", "Ge", "Ge", "Ge", "Ge", "Ni", "Ni", "Ni", "Ge", "Ni", "Ni", "Ni", "Ge", "Ge", "Ge", "Ni", "Ni", "Ni", "Ni", "Ni", "Ni", "Ni", "Ni", "Ni", "Ge", "Ge", "Ni", "Ni", "Ni", "Ni", "Ge", "Ge", "Ge", "Ge", "Ni", "Ni", "Ni", "Ni", "Ni", "Ni", "Ni", "Ni", "Ge", "Ge", "Ni", "Ni", "Ni", "Ni", "Ge", "Ge", "Ni", "Ni", "Ni", "Ni", "Ge", "Ge", "Ge", "Ge", "Ni", "Ni", "Ni", "Ni", "Ni", "Ni", "Ni", "Ni", "Ge", "Ge"], "cartesian_positions_angstrom": [[-2.311, 2.941, -16.389], [2.571, 5.369, -16.228], [-1.415, 8.218, -16.211], [-6.162, 5.932, -16.097], [0.039, 4.349, -16.077], [-3.921, 7.263, -16.043], [-2.058, 5.679, -16.03], [-0.197, 1.722, -15.962], [-4.229, 4.522, -15.93], [-3.465, 9.642, -15.874], [-6.014, 8.522, -15.805], [0.398, 6.703, -15.864], [-1.78, 3.957, -14.381], [2.108, 7.045, -14.256], [-3.855, 11.36, -14.157], [0.152, 8.431, -14.07], [-5.823, 4.311, -13.993], [1.905, 4.638, -14.038], [0.269, 2.785, -13.892], [-3.622, 5.719, -13.965], [-1.97, 7.359, -14.011], [-4.02, 8.45, -13.88], [-5.777, 6.898, -13.882], [-0.283, 5.642, -13.836], [-5.927, 8.725, -12.24], [-2.135, 2.508, -12.259], [-3.762, 10.034, -12.002], [-4.054, 4.26, -11.98], [-0.178, 4.188, -11.741], [-1.991, 7.147, -10.063], [-5.944, 7.183, -10.089], [1.978, 7.016, -10.058], [-7.923, 5.792, -9.9], [-3.957, 5.797, -9.881], [-0.071, 5.75, -9.791], [-1.992, 8.457, -8.029], [-2.018, 2.818, -8.03], [-5.976, 8.502, -8.017], [-3.972, 9.921, -8.008], [-4.006, 4.242, -8.009], [-0.002, 4.208, -7.954], [-2.001, 7.075, -6.004], [-6.004, 7.075, -6.004], [-2.001, 1.415, -6.004], [-4.002, 5.66, -6.004], [-8.005, 5.66, -6.004], [0.0, 5.66, -6.004], [-4.002, 4.245, -4.002], [-4.002, 9.905, -4.002], [0.0, 4.245, -4.002], [-2.001, 8.49, -4.002], [-6.004, 8.49, -4.002], [-2.001, 2.83, -4.002], [-2.001, 7.075, -2.001], [-6.004, 7.075, -2.001], [-2.001, 1.415, -2.001], [-4.002, 5.66, -2.001], [-8.005, 5.66, -2.001], [0.0, 5.66, -2.001], [-4.002, 4.245, 0.0], [-4.002, 9.905, 0.0], [0.0, 4.245, 0.0], [-2.001, 8.49, 0.0], [-6.004, 8.49, 0.0], [-2.001, 2.83, 0.0], [-2.001, 7.075, 2.001], [-6.004, 7.075, 2.001], [-2.001, 1.415, 2.001], [-4.002, 5.66, 2.001], [-8.005, 5.66, 2.001], [0.0, 5.66, 2.001], [-4.002, 4.245, 4.002], [-4.002, 9.905, 4.002], [0.0, 4.245, 4.002], [-2.001, 8.49, 4.002], [-6.004, 8.49, 4.002], [-2.001, 2.83, 4.002], [-2.001, 7.075, 6.004], [-6.004, 7.075, 6.004], [-2.001, 1.415, 6.004], [-4.002, 5.66, 6.004], [-8.005, 5.66, 6.004], [0.0, 5.66, 6.004], [-0.002, 4.205, 7.945], [-4.014, 4.23, 7.989], [-3.988, 9.926, 8.035], [-5.982, 8.504, 8.001], [-2.021, 2.83, 8.029], [-2.01, 8.452, 8.032], [-0.027, 5.77, 9.752], [-3.949, 5.744, 9.88], [-3.967, 11.36, 10.041], [-5.964, 7.107, 10.034], [1.983, 7.058, 10.07], [-1.994, 7.115, 10.05], [-0.036, 4.226, 11.727], [-4.108, 4.216, 11.926], [-5.908, 8.503, 12.057], [-3.901, 9.969, 12.09], [1.098, 7.646, 12.345], [-0.118, 5.903, 13.724], [0.704, 2.932, 13.82], [-3.493, 5.628, 13.857], [-1.974, 9.837, 13.785], [-5.571, 6.905, 14.037], [-2.021, 7.43, 13.999], [1.973, 4.866, 14.203], [-1.561, 4.022, 14.231], [-7.84, 5.823, 14.147], [-3.845, 2.952, 14.194], [-1.817, 1.629, 14.272], [-3.524, 9.688, 15.674], [-3.823, 7.061, 15.855], [-1.687, 5.81, 15.907], [-5.66, 8.698, 15.878], [-0.042, 1.889, 15.848], [0.45, 6.9, 15.901], [-4.189, 4.663, 15.923], [0.235, 4.272, 16.01], [-6.241, 5.989, 16.186], [-1.568, 8.447, 16.147], [2.573, 5.709, 16.314], [-2.286, 3.213, 16.338], [-1.556, 1.65, 18.204], [-5.569, 4.432, 18.105], [0.862, 2.366, 17.935], [-3.095, 5.153, 17.944], [2.17, 4.282, 18.066], [-1.89, 7.145, 18.034], [0.4, 5.84, 17.988], [-3.721, 8.698, 17.794], [-3.748, 11.245, 18.178], [0.169, 8.35, 18.166], [-1.034, 4.01, 18.1], [-5.09, 6.81, 18.025], [0.0, 1.586, 20.004], [-4.034, 4.414, 19.966], [0.489, 3.936, 19.995], [-3.52, 6.764, 19.886], [-1.272, 5.692, 19.939], [-5.291, 8.496, 19.924], [-1.991, 3.252, 20.148], [-5.983, 6.027, 20.083], [2.548, 5.436, 20.094], [-1.446, 8.244, 20.118], [0.764, 6.96, 20.02], [-3.253, 9.728, 19.919], [-1.37, 1.513, 22.099], [-5.37, 4.332, 22.052], [1.105, 2.221, 21.918], [-2.889, 5.003, 21.891], [2.354, 4.173, 22.012], [-1.649, 6.946, 22.017], [0.56, 5.682, 21.946], [-3.423, 8.487, 21.869], [-3.606, 11.085, 22.01], [0.396, 8.236, 22.102], [-0.852, 3.842, 22.095], [-4.868, 6.672, 21.998], [0.204, 1.464, 23.956], [-3.827, 4.249, 23.946], [0.677, 3.851, 23.965], [-3.346, 6.596, 23.841], [-1.088, 5.565, 23.906], [-5.146, 8.365, 23.78], [-1.772, 3.089, 24.16], [-5.758, 5.923, 24.066], [2.777, 5.274, 24.063], [-1.311, 8.1, 24.004], [0.958, 6.817, 24.01], [-3.069, 9.672, 23.89]]}}], "notes_on_the_results": {"notes": ["in cell 1 the two interfaces together are rich in the semiconductor's anions, as the search could choose among a face's endings and add atoms; a real contact with fewer to draw on could have another barrier", "the search could add or remove atoms at the chemical potentials given, as if from a reservoir, and the interface energy includes what that gained; had the two crystals been their only source, with pure elements left over, the same cells would give 1.27 J/m², or less if those elements reacted in turn"]}, "run_times": ["structure search with the learned potential PET-MAD (171 atoms): 792 s on 16 vCPUs (AMD EPYC).", "r²SCAN relaxation in our DFT code (171 atoms): 262 s on 16 vCPUs (Intel Xeon).", "r²SCAN single point in our DFT code (171 atoms): 880 s on 60 vCPUs (AMD EPYC)."]}